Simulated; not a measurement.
{"formula": "Si2ON2", "space_group": "Cmc2_1", "property": "lattice thermal conductivity", "of": {"temperature_K": 600}, "method": {"name": "the phonons' Boltzmann equation with three-phonon, four-phonon and isotope scattering, and wave-like tunnelling between branches, on forces from r²SCAN", "program": "The DFT code, phono3py 4.13 and FourPhonon 1.3, with our own scripts for the force constants", "known_error": "In our test of r²SCAN near 300 K on 44 crystals that are bonded in three dimensions, it lay typically 13% above single crystals' measured values and 50% above polycrystals', and one in ten was off by a factor of 2."}, "notes": ["The crystal is taken as perfectly ordered, and any mixing of its elements on one kind of site, as in a solid solution, would usually lower the conductivity, and greatly if their masses differ widely.", "The conductivity is a mean over directions, for the perfect lattice as it is at 0 K, whether or not that survives to this temperature.", "The force constants were fitted to the forces in 142 randomly displaced supercells, with Born charges found by perturbation theory with r²SCAN.", "The strongest bonds set the cubic forces' share, which says little of a loosely held atom.", "The carriers' medians are weighted by the heat that each mode carries, and that of the free path needn't be the product of the other two. These medians follow whichever modes still carry the heat, so more scattering can raise them.", "Branches are counted from the lowest at each wavevector.", "The phonons' mesh has 990 wavevectors, and a listed mode's share of the heat is that of all its equivalent wavevectors together. The modes nearest Γ also stand for the longer waves that the mesh misses, so their shares, and those of the lowest frequencies, depend on the mesh.", "Tunnelling between branches is in the conductivity, and is left out of the shares of the heat and of the medians. Tunnelling isn't calculated again for any figure in grains, with one isotope or without four-phonon scattering.", "The grains' walls are taken to scatter every phonon.", "Wavevectors q are in the reciprocal axes of the conventional cell.", "The remaining notes are on the crystal's structure and ground state.", "The gap in r²SCAN is typically 20 to 30% too narrow, by our tests."], "values": {"conductivity_W_per_m_K": 37, "conductivity_by_axis_W_per_m_K": {"a": 31, "b": 40, "c": 41}, "isotopically_pure_conductivity_W_per_m_K": 38, "conductivity_in_100_nm_grains_W_per_m_K": 20, "lattice_thermal_diffusivity_mm2_per_s": 13, "isochoric_heat_capacity_MJ_per_m3_K": 2.86, "heat_carriers": {"median_free_path_nm": 75, "median_speed_km_per_s": 5.4, "median_lifetime_ps": 12, "percent_of_heat_capacity_that_carries_half_the_heat": 1.3}, "frequency_below_which_heat_is_carried_cm-1": {"50%": 129, "90%": 370}, "percent_of_heat_by_frequency_cm-1": {"0 to 50": 12, "50 to 100": 26, "100 to 150": 20, "150 to 200": 15, "200 to 250": 7, "250 to 300": 5, "300 to 350": 3, "350 to 400": 4, "400 to 450": 3, "450 to 500": 1, "over 500": 4}, "percent_of_heat_by_branch": {"1": 28, "2": 35, "3": 13, "4": 3, "5": 3, "6": 2, "7 to 30": 16}, "modes_that_carry_the_most_heat": [{"branch": 2, "at": "q = (0, 0, 1/11)", "equivalent_wavevectors": 2, "frequency_cm-1": 43, "speed_km_per_s": 6.8, "lifetime_ps": 180, "percent_of_heat": 2.6}, {"branch": 2, "at": "q = (0, 1/9, 0)", "equivalent_wavevectors": 2, "frequency_cm-1": 49, "speed_km_per_s": 7.1, "lifetime_ps": 140, "percent_of_heat": 2.4}, {"branch": 1, "at": "q = (1/5, 0, 1/11)", "equivalent_wavevectors": 4, "frequency_cm-1": 58, "speed_km_per_s": 6.1, "lifetime_ps": 77, "percent_of_heat": 1.8}, {"branch": 1, "at": "q = (0, 1/9, 0)", "equivalent_wavevectors": 2, "frequency_cm-1": 36, "speed_km_per_s": 5.3, "lifetime_ps": 180, "percent_of_heat": 1.8}, {"branch": 1, "at": "q = (1/5, 1/9, 1/11)", "equivalent_wavevectors": 8, "frequency_cm-1": 68, "speed_km_per_s": 5.7, "lifetime_ps": 48, "percent_of_heat": 1.7}, {"branch": 2, "at": "q = (1/5, 1/9, 1/11)", "equivalent_wavevectors": 8, "frequency_cm-1": 77, "speed_km_per_s": 6.1, "lifetime_ps": 38, "percent_of_heat": 1.6}, {"branch": 2, "at": "q = (0, 1/9, 1/11)", "equivalent_wavevectors": 4, "frequency_cm-1": 61, "speed_km_per_s": 6.5, "lifetime_ps": 63, "percent_of_heat": 1.6}, {"branch": 2, "at": "q = (1/5, 1/9, 0)", "equivalent_wavevectors": 4, "frequency_cm-1": 61, "speed_km_per_s": 6.0, "lifetime_ps": 67, "percent_of_heat": 1.5}], "heat_capacity_weighted_anharmonic_linewidth_percent_of_frequency": 0.85, "cubic_forces_at_classical_thermal_displacements_percent_of_harmonic": 16, "four_phonon_percent_of_heat_carrying_phonons_scattering": 11, "tunnelling_percent_of_conductivity": 1}, "structure": {"cell": {"a": 8.885, "b": 5.502, "c": 4.856}, "sites": [["Si", "8b", 0.1768, 0.1506, 0], ["O", "4a", 0, 0.2108, 0.0513], ["N", "8b", 0.2183, 0.1241, 0.6552]], "relaxed_in": "r²SCAN", "starting_structure": "a measured one from the Crystallography Open Database"}, "ground_state": {"method": "r²SCAN", "program": "dft", "energy_above_hull_meV_per_atom": 0, "magnetic_order": "none"}, "notes_on_the_results": {"notes": ["The conductivity would be 14% higher without four-phonon scattering, and 2% lower in the relaxation-time approximation.", "Our own correction for the longest sound waves, which phono3py's mesh samples poorly, gives 11% of the conductivity.", "A separate calculation of its harmonic spectrum, by frozen waves, found no imaginary mode at its own wavevectors."]}, "run_times": {"this_property": ["Drawing of randomly displaced supercells: 2 s on 4 vCPUs (AMD EPYC).", "r²SCAN single point, 14 runs (50 atoms): from 9 s to 15 s (both of those: 12 k-points) on 16 vCPUs, summing to 2.5 min.", "r²SCAN single point, 132 runs: from 9 s (30 atoms, 2×2×2 k-mesh) to 39 s (50 atoms, 9 k-points) on 4 vCPUs (Intel Xeon), summing to 52 min.", "r²SCAN DFPT permittivity and Born charges with their ground state (10 atoms, 72 k-points, 288-point k-mesh for the field's response in a reduced basis): 73 s on 4 vCPUs (AMD EPYC).", "phono3py and FourPhonon, phonon Boltzmann transport with three-phonon scattering and randomly sampled four-phonon processes, after a fit of force constants to given forces (10 atoms, 990 three-phonon q-points): 4.4 min on 16 vCPUs (AMD EPYC).", "Together these used 5.4 vCPU-hours."]}}